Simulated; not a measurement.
{"formula": "V2Rh6Ir", "space_group": "C2/m", "property": "electric field gradients and quadrupole couplings", "method": {"name": "r²SCAN", "program": "dft", "known_error": "These runs use's own PAW data, which differ from the ground state's."}, "notes": ["The gradients are for atoms at rest. Vzz is the tensor's principal value of largest size. A coupling is the size of eQVzz/h, for the isotope's tabulated quadrupole moment Q (Stone, IAEA, INDC(NDS)-0833, 2021). A site's number counts its element's sites in the structure's order.", "Spin–orbit coupling is left out, which can move the gradients at and beside Ir. In our tests it moved some heavy elements' by next to nothing, and Bi's in Bi₂Se₃ by over half."], "caution": "Some of these results are doubtful; see the notes after them.", "values": {"sites": {"V": {"Vzz_1e21_V_per_m2": -0.55, "asymmetry": 0.82, "isotope": "51V", "quadrupole_coupling_size_MHz": 0.694, "highest_NQR_line_MHz": 0.138}, "Rh1": {"Vzz_1e21_V_per_m2": 0.7, "asymmetry": 0.32}, "Rh2": {"Vzz_1e21_V_per_m2": -2.48, "asymmetry": 0.91}, "Rh3": {"Vzz_1e21_V_per_m2": -1.43, "asymmetry": 0.76}, "Ir": {"Vzz_1e21_V_per_m2": -10.2, "asymmetry": 0.14, "Vzz_axis": "at 48° to its shortest bond (to Rh)", "isotope": "191Ir", "quadrupole_coupling_size_MHz": 202, "highest_NQR_line_MHz": 101}}}, "structure": {"cell": {"a": 11.39, "b": 3.744, "c": 6.052, "beta": 108.15}, "sites": [["V", "4i", 0.4424, 0, 0.6768], ["Rh", "4i", 0.1067, 0, 0.6619], ["Rh", "4i", 0.216, 0, 0.3348], ["Rh", "4i", 0.3356, 0, 0.9962], ["Ir", "2a", 0, 0, 0]], "relaxed_in": "r²SCAN", "starting_structure": "a calculated one from the Alexandria database"}, "ground_state": {"method": "r²SCAN", "program": "dft", "energy_above_hull_meV_per_atom": 78, "magnetic_order": "none"}, "notes_on_the_results": {"notes": ["By Löwdin's projections in the DFT code, Ir's d orbitals hold 7.88 electrons, and dxy + dx²−y² − (dxz + dyz)/2 − dz² is 0.00, with z along the axis of Vzz. These counts move charge from anions to cations, so they compare only between sites with like neighbours, and to about 0.03 electron. A positive imbalance makes Vzz more positive, but uneven p orbitals, which aren't counted, often outweigh it.", "The gradient at Ir is less sure than the known error says.", "At V, Rh1, Rh2 and Rh3, a coarser mesh of k-points may change the gradient by up to a quarter, or by 0.04 × 10²¹ V/m² where it is small.", "Where the asymmetry is near 1, Vzz's sign and axis say little."]}, "run_times": {"this_property": ["r²SCAN single point with electric field gradients (9 atoms, 3,402 k-points): 80 s on 16 vCPUs (Intel Xeon).", "r²SCAN single point with electric field gradients on a coarser k-mesh as a check (9 atoms, 1,617 k-points): 82 s on 4 vCPUs (Intel Xeon).", "r²SCAN single point (9 atoms, 784 k-points): 31 s on 16 vCPUs (Intel Xeon).", "Together these used 35 vCPU-minutes."]}}